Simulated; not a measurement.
{"formula": "Sc12MgCo6", "space_group": "Im-3", "property": "magnetocrystalline anisotropy and orbital moments", "method": {"name": "r²SCAN with spin–orbit coupling, by second variation with a local stand-in for r²SCAN's exchange–correlation kernel in the spins' response", "program": "dft", "known_error": "We haven't tested its orbital moments against measurements."}, "notes": ["Orbital moments are means over a site's atoms, within atomic spheres, in second variation, and positive where parallel to the atom's spin.", "The finest k-mesh has 125 points, with 201 empty bands and a smearing of 0.1 eV.", "The remaining notes are on the crystal's structure and ground state.", "r²SCAN puts the magnetic metals Cr, Fe and Co too low in energy beside many of their compounds, so one that has been made can seem unstable, most of all where that element is among its competing phases.", "r²SCAN can give a metal moments that are too large, or that the real one lacks, and can choose the wrong order."], "values": {"anisotropy_constant_MJ_per_m3": null, "orbital_moments_μB": {"spins along a": {"Sc": -0.003, "Co": 0.031}}}, "structure": {"cell": {"a": 9.039}, "sites": [["Sc", "24g", 0, 0.1965, 0.2994], ["Mg", "2a", 0, 0, 0], ["Co", "12e", 0.1188, 0, 0.5]], "relaxed_in": "r²SCAN", "starting_structure": "a calculated one from the Alexandria database"}, "ground_state": {"method": "r²SCAN", "program": "dft", "energy_above_hull_meV_per_atom": 89, "magnetic_order": "ferrimagnetic"}, "notes_on_the_results": {"notes": ["Spin–orbit coupling is added to the collinear state by second variation. In r²SCAN the spin moments within atomic spheres are Sc 0.16, Mg 0.14, Co −0.76 μB.", "The crystal and its order are cubic, so to second order in the coupling no direction is favoured. The fourth-order constant that is left isn't calculated. In a metal it is usually some hundredths of a MJ/m³, but can be much more where an atom has a large orbital moment."]}, "run_times": {"this_property": ["r²SCAN single point with force-theorem magnetic anisotropy (19 atoms, 5×5×5 k-mesh, spin-polarised): 42 s on 16 vCPUs (AMD EPYC)."]}}